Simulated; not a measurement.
{"formula": "WICl3", "space_group": "C2/c", "property": "relaxed structure and formation energy", "method": {"name": "r²SCAN+U+rVV10 (U = 3 eV on W)", "program": "dft", "known_error": "On oxides and halides with a U in our tests, it missed measured formation enthalpies by 0.03 eV per atom and volumes by 2% on average. Its competing phases and elements may have used any of our builds. Put on one zero, their energies agreed within 0.13 meV per atom in nine of ten, but about one magnetic run in fifty ended in another state."}, "notes": ["The values with spin–orbit coupling rest on a further run, with no atom moved and the spins started along c. All the others leave it out.", "The hull is built from a list of measured and predicted phases of these elements, in the same method. Most of those were relaxed by a learned potential and then loosely by DFT, which in a few left the potential's cell as it was.", "The energies of the metals with a U, and of O₂, F₂ and Cl₂, each have a shift that is fitted to measured formation enthalpies.", "A label such as I1 counts that element's sites, in the structure's order.", "The formation energy is relative to W's fitted energy, solid I₂ and Cl₂'s fitted energy.", "Our list of phases has no other structure of this formula, so none was compared.", "The formation energy isn't corrected for spin–orbit coupling.", "The magnetic orders were compared without spin–orbit coupling, which is strong on W, and can change which is lowest.", "r²SCAN+U+rVV10 can choose the wrong magnetic order, or give one to a crystal that really has none.", "With a U, an order of the d orbitals can distort a crystal far more than it really does."], "caution": "Some of these results are doubtful; see the notes after them.", "values": {"formation_energy_eV_per_atom": -0.75, "energy_above_hull_meV_per_atom": 117, "band_gap_eV": 1.16, "gap_is_direct": false, "least_direct_gap_eV": 1.28, "density_g_per_cm3": 4.87, "volume_Å3_per_atom": 28.43, "magnetic_order": "antiferromagnetic", "kind_of_order_is_decided_in_this_method": true, "net_moment_μB_per_formula_unit": 0.0, "band_gap_with_spin_orbit_eV": 1.15, "dimensions_of_bonding": 1, "is_polar": false, "nearest_neighbours_Å": {"W–Cl": 2.32, "W–I": 2.78}, "neighbours": {"W": "4 Cl (2 at 2.32, 1 at 2.43 and 1 at 2.53 Å) and 2 I at 2.78 and 2.80 Å [WCl₄I₂ octahedron]", "I1": "2 W at 2.78 Å (92° apart)", "I2": "2 W at 2.80 Å (92° apart)", "Cl1": "1 W at 2.32 Å", "Cl2": "1 W at 2.32 Å", "Cl3": "2 W at 2.43 and 2.53 Å (92° apart)"}, "shortest_distances_of_other_pairs_Å": {"W–W": 3.58}, "lowest_mixture_of_other_formulas": [{"formula": "WCl3", "space_group": "R-3", "share_of_atoms": 0.8, "formation_energy_eV_per_atom": -1.085}, {"formula": "I2", "share_of_atoms": 0.2}], "energy_above_that_mixture_meV_per_atom": 117}, "structure": {"cell": {"a": 11.114, "b": 9.243, "c": 11.095, "beta": 93.76}, "sites": [["W", "8f", 0.1322, 0.245, 0.382], ["I", "4e", 0, 0.037, 0.25], ["I", "4e", 0, 0.4562, 0.25], ["Cl", "8f", 0.0143, 0.2523, 0.9784], ["Cl", "8f", 0.2291, 0.2503, 0.7654], ["Cl", "8f", 0.2481, 0.0645, 0.4987]], "relaxed_in": "r²SCAN+U+rVV10 (U = 3 eV on W)", "before_relaxation": {"source": "a calculated one from the Alexandria database", "space_group": "Immm", "cell": {"a": 6.962, "b": 8.735, "c": 10.606}, "sites": [["W", "4e", 0.3094, 0, 0], ["I", "4i", 0, 0, 0.1803], ["Cl", "4j", 0.5, 0, 0.1873], ["Cl", "8n", 0.2746, 0.263, 0]]}}, "notes_on_the_results": {"notes": ["DFT reaches this structure both by itself and after a learned potential has taken the relaxation's first steps. No distortion of lower symmetry was looked for, except any that an order of spins or orbitals brings, so the crystal may be unstable against one.", "The crystal's relaxation began in space group Immm with 10 atoms in the primitive cell, and didn't keep that symmetry.", "Through its 2 I and 4 Cl, W shares edges with 2 W.", "The strongest bonds, judged by their lengths, form chains, and the shortest contact between those is Cl–Cl at 3.47 Å.", "Occupations of the d shells' natural orbitals, out of 1 for each spin, with U = 3 eV on W: W, majority 0.98 × 2, 0.45, 0.40, 0.31 and minority 0.38, 0.35, 0.21, 0.17, 0.09.", "The electrons with a U may settle in several states, and this is the lowest that a search found in this cell. The orbitals with a U have less symmetry than the starting structure, and the atoms were free to follow.", "The band gap is indirect, from the zone-boundary point k = (1, 0, −0.5) to Γ. The least direct gap lies at the zone-boundary point k = (0.5, 0.5, 0). Here k is in the reciprocal axes of the conventional cell.", "A U works against bonds between atoms of Mo or W, and favours moments in their place. In our tests the U stretched the Mo–Mo pairs of four halides 0.6 to 0.7 Å beyond their measured lengths, which r²SCAN alone missed by 0.2 to 0.3. It stretched two other crystals' by 0.2, and left several as they were. In this crystal, atoms of Mo or W have moments, and their polyhedra share edges or faces. Not all such neighbours really bond. But if these do, their moments, their couplings and the gap may be false, and a form with shorter bonds may be more stable.", "The gap in r²SCAN+U+rVV10 may be too narrow, but a U on Mo or W can also open a gap in a crystal that is really a metal."]}, "run_times": {"relaxation_and_ground_state": ["The learned potential PET-MAD, first guess at the structure, which DFT may not use (10 atoms): 16 s on 4 vCPUs (AMD EPYC).", "r²SCAN+U+rVV10 single point, 17 runs: from 12 s (10 atoms, 4×4×4 k-mesh, light settings) to 2.0 min (10 atoms, 96 k-points, spin-polarised, light settings) on 4 vCPUs (Intel Xeon), summing to 10 min.", "r²SCAN+U+rVV10 single point, 15 runs (spin-polarised): from 9 s (20 atoms, 36 k-points, light settings) to 61 s (20 atoms, 64 k-points, light settings) on 16 vCPUs, summing to 6.6 min.", "r²SCAN+U+rVV10 search for the lowest filling of the orbitals, 5 runs (spin-polarised, light settings): from 2.2 min (10 atoms, 16 k-points) to 7.2 min (20 atoms, 4 k-points) on 4 vCPUs (Intel Xeon), summing to 28 min.", "r²SCAN+U+rVV10 single point, 4 runs (10 atoms, spin-polarised): from 58 s (32 k-points) to 92 s (45 k-points) on 4 vCPUs (Intel Xeon), summing to 5.2 min.", "r²SCAN+U+rVV10 single point, 4 runs (spin-polarised, light settings): from 22 s (10 atoms, 96 k-points) to 60 s (20 atoms, 48 k-points) on 16 vCPUs (Intel Xeon), summing to 2.8 min.", "r²SCAN+U+rVV10 relaxation, 16 runs (spin-polarised): from 11 s (10 atoms, 4×4×4 k-mesh, 2 steps) to 3.7 min (20 atoms, 18 k-points, 15 steps) on 16 vCPUs (Intel Xeon), summing to 12 min.", "r²SCAN+U+rVV10 single point with band energies, 4 runs (20 atoms, spin-polarised): from 21 s (16 k-points, bands at 10 k-points) to 93 s (75 k-points, bands at 48 k-points) on 16 vCPUs (Intel Xeon), summing to 4.1 min.", "r²SCAN+U+rVV10+SOC single point with band energies (20 atoms, 16 k-points, bands at 10 k-points): 71 s on 16 vCPUs (Intel Xeon).", "Together these used 10 vCPU-hours."]}}